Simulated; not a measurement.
{"material": "amorphous Zn₆₃Al₂₂W₁₀Mg₅ oxide", "family": "amorphous oxide semiconductors", "design": {"base": "Zn", "second": "W", "second_percent": 10, "third": "Al", "third_percent": 22, "fourth": "Mg", "fourth_percent": 5}, "nominal_atomic_percent": {"Al": 9.52, "Mg": 2.16, "O": 56.71, "W": 4.33, "Zn": 27.27}, "method": "One cell of this glass, which learned potentials quenched from the melt and DFT then relaxed. One cell's values scatter about the glass's. Springs kept the hot anions from pairing. So fast a quench leaves more disorder than a real glass has, and the composition may really crystallise or unmix. VASP then calculated the cells in r²SCAN+rVV10 at one k-point, without spin. A learned potential proposes how the ions follow a strain or a field, and directions in which it slides are pinned. That can leave one cell's modulus a fifth too high. The moduli are Voigt's averages, an upper bound. Neighbours are counted within 1.32 times the cation's usual distance to its three nearest anions, and their means are over the cations. The mean bond length averages each kind of bond's median. The formation energy is from the elements' crystals and molecules, with no correction. The electrons' responses are plain r²SCAN's. The spectrum is of independent electrons on a finer mesh, with the empty bands raised by HSE06's shift. Tauc's line is fitted where α is 30,000 to 200,000 per cm, and no gap is given where it ends well below the cells' lowest transitions. The index is at 633 nm, from ε∞ in a finite field, with that spectrum's dispersion.", "check_against_measurements": {"summary": "Against measurements on dense films and bulk glasses of oxides and oxynitrides, this method's mean error, and its root-mean-square error in a change, were: density 1% low and 5% (45 cases); Young's modulus 18% low and 21% (29 cases); index 1% high and 3% (34 cases); dielectric constant κ 3% low and 37% (76 cases); Tauc gap 13% low and 23% (31 cases, and 1 with no value). Over amorphous materials of all sorts, they were 1% high and 2% for 50 bond lengths, and 1% high and 13% for 53 coordination numbers. No formation energy or thermal conductivity was compared.", "properties": {"density": {"bar": "met", "least_change_taken_as_resolved": "12%"}, "Young's modulus": {"bar": "missed, with an error in a change of 21% (23% among films), against a bar of 11% and 64% for predicting no change", "least_change_taken_as_resolved": "26%"}, "refractive index": {"bar": "missed, with an error in a change of 4.1% among films, against a bar of 3.5% and 19% for predicting no change", "least_change_taken_as_resolved": "7%"}, "dielectric constant κ": {"bar": "missed, with an error in a change of 37% (45% among films), against a bar of 15% and 90% for predicting no change", "least_change_taken_as_resolved": "57%"}, "mean bond length": {"bar": "missed, with an error in a change of 2.7% among films, against a bar of 2% and 22% for predicting no change", "least_change_taken_as_resolved": "4%"}, "mean coordination number": {"bar": "missed, with an error in a change of 13% (15% among films), against a bar of 10% and 69% for predicting no change", "least_change_taken_as_resolved": "17%"}}}, "atoms_in_the_cell": {"Al": 10, "Mg": 2, "O": 56, "W": 4, "Zn": 27}, "density_g_per_cm3": 5.286, "youngs_modulus_gpa": 102.436, "mean_coordination": 4.372, "mean_bond_length_angstrom": 1.93, "formation_energy_ev_per_atom": -2.157, "static_dielectric_constant": 12.736, "refractive_index": 1.941, "bulk_modulus_gpa": 107.319, "shear_modulus_gpa": 38.196, "electronic_dielectric_constant": 3.617, "hse06_gap_between_levels_at_gamma_ev": 3.58, "failures": [], "structure_from_the_learned_potential": {"cubic_cell_side_angstrom": 10.575, "positions_angstrom": {"Al": [[0.778, 7.316, 8.365], [5.982, 4.607, 3.772], [8.044, 2.185, 8.158], [2.294, 9.302, 1.984], [1.682, 0.206, 5.064], [3.745, 1.189, 2.732], [0.452, 9.791, 10.463], [4.667, 2.39, 5.43], [7.667, 2.484, 5.131], [4.731, 10.074, 5.21]], "Mg": [[8.908, 9.592, 8.398], [8.038, 5.012, 6.063]], "O": [[5.221, 10.148, 9.697], [0.412, 1.481, 4.512], [0.541, 7.485, 3.839], [4.417, 4.845, 2.944], [1.732, 4.058, 9.758], [5.385, 5.341, 8.222], [0.303, 8.958, 8.809], [0.444, 9.713, 1.722], [9.495, 6.1, 5.463], [3.366, 6.569, 5.876], [8.842, 3.637, 4.489], [8.557, 8.325, 4.133], [6.472, 2.014, 9.076], [6.983, 4.529, 2.303], [2.291, 0.075, 3.214], [10.288, 6.097, 9.053], [7.505, 8.343, 9.242], [8.908, 8.481, 6.799], [2.328, 2.282, 1.82], [0.934, 3.949, 6.896], [4.172, 7.203, 0.297], [4.297, 4.494, 10.505], [0.275, 9.609, 5.332], [6.074, 3.014, 4.536], [9.239, 2.979, 9.204], [3.609, 2.131, 8.886], [2.053, 5.752, 1.311], [3.473, 2.226, 4.195], [1.384, 4.626, 4.214], [8.807, 7.623, 1.214], [4.968, 0.1, 3.599], [4.93, 1.938, 1.514], [3.037, 9.552, 5.5], [9.831, 5.112, 1.733], [5.031, 7.821, 8.6], [6.028, 7.518, 2.675], [7.026, 10.408, 1.47], [8.012, 0.887, 4.555], [9.473, 1.919, 1.836], [2.069, 8.848, 0.154], [7.712, 6.224, 7.591], [7.648, 3.172, 6.759], [8.769, 0.73, 7.469], [0.882, 7.268, 6.616], [1.807, 1.036, 6.675], [2.962, 7.948, 2.856], [1.103, 0.834, 9.957], [9.298, 10.343, 10.244], [6.391, 5.698, 5.075], [7.066, 5.894, 10.369], [3.948, 9.82, 1.192], [2.354, 6.63, 8.975], [4.142, 3.57, 6.603], [3.082, 9.319, 8.425], [5.049, 0.891, 6.282], [5.567, 8.648, 5.73]], "W": [[6.614, 6.733, 8.852], [9.854, 7.853, 5.458], [2.754, 5.433, 10.309], [3.9, 8.849, 10.026]], "Zn": [[0.692, 1.304, 2.555], [4.819, 5.409, 6.351], [9.536, 0.452, 5.702], [8.143, 0.748, 2.696], [5.336, 3.767, 1.399], [9.867, 8.439, 2.606], [7.34, 6.417, 1.724], [4.002, 8.131, 6.911], [5.576, 9.379, 2.342], [9.578, 6.125, 0.18], [6.693, 7.664, 4.584], [2.396, 7.867, 4.661], [5.075, 3.491, 8.654], [2.442, 2.727, 7.33], [7.957, 9.147, 0.383], [2.523, 2.119, 10.486], [4.923, 0.795, 8.188], [8.875, 3.692, 2.513], [9.795, 1.67, 10.467], [0.545, 5.78, 2.922], [1.518, 10.523, 8.142], [6.018, 1.029, 0.232], [2.729, 3.743, 3.186], [0.173, 3.303, 5.104], [10.537, 4.221, 8.564], [1.707, 5.52, 6.002], [4.234, 6.706, 2.321]]}}, "structure_relaxed_by_dft": {"cubic_cell_side_angstrom": 10.528, "positions_angstrom": {"Al": [[0.774, 7.301, 8.316], [5.957, 4.582, 3.758], [8.008, 2.201, 8.151], [2.275, 9.252, 1.963], [1.709, 0.227, 5.025], [3.723, 1.185, 2.738], [0.431, 9.755, 10.409], [4.631, 2.384, 5.425], [7.604, 2.459, 5.14], [4.757, 10.028, 5.205]], "Mg": [[8.846, 9.565, 8.361], [8.028, 4.986, 6.024]], "O": [[5.209, 10.081, 9.652], [0.407, 1.47, 4.474], [0.54, 7.463, 3.796], [4.39, 4.801, 2.949], [1.754, 4.05, 9.676], [5.357, 5.325, 8.203], [0.288, 8.939, 8.758], [0.441, 9.709, 1.712], [9.462, 6.087, 5.42], [3.353, 6.535, 5.826], [8.776, 3.614, 4.492], [8.518, 8.327, 4.101], [6.452, 2.001, 9.068], [6.953, 4.5, 2.294], [2.297, 0.057, 3.195], [10.238, 6.083, 8.981], [7.467, 8.314, 9.196], [8.872, 8.471, 6.759], [2.304, 2.267, 1.822], [0.912, 3.935, 6.847], [4.158, 7.127, 0.292], [4.3, 4.453, 10.447], [0.309, 9.567, 5.3], [6.028, 2.991, 4.515], [9.179, 3.012, 9.201], [3.597, 2.1, 8.852], [2.046, 5.722, 1.303], [3.42, 2.189, 4.215], [1.353, 4.617, 4.175], [8.788, 7.577, 1.2], [4.958, 0.098, 3.589], [4.9, 1.921, 1.528], [3.058, 9.528, 5.483], [9.773, 5.068, 1.695], [5.0, 7.779, 8.569], [6.012, 7.463, 2.667], [6.974, 10.339, 1.483], [7.959, 0.86, 4.585], [9.387, 1.883, 1.845], [2.035, 8.786, 0.149], [7.687, 6.214, 7.523], [7.578, 3.175, 6.757], [8.758, 0.765, 7.455], [0.891, 7.26, 6.568], [1.801, 1.058, 6.63], [2.96, 7.911, 2.835], [1.084, 0.843, 9.915], [9.23, 10.302, 10.2], [6.379, 5.668, 5.055], [7.132, 5.84, 10.307], [3.919, 9.75, 1.163], [2.356, 6.624, 8.909], [4.123, 3.566, 6.595], [3.051, 9.287, 8.377], [5.065, 0.898, 6.265], [5.579, 8.606, 5.745]], "W": [[6.6, 6.693, 8.806], [9.831, 7.845, 5.417], [2.773, 5.432, 10.252], [3.872, 8.788, 9.964]], "Zn": [[0.664, 1.278, 2.523], [4.812, 5.401, 6.327], [9.53, 0.47, 5.694], [8.069, 0.714, 2.726], [5.33, 3.742, 1.38], [9.815, 8.431, 2.58], [7.34, 6.376, 1.741], [3.967, 8.091, 6.885], [5.52, 9.309, 2.332], [9.437, 6.038, 0.118], [6.69, 7.633, 4.573], [2.39, 7.851, 4.636], [5.061, 3.467, 8.622], [2.42, 2.738, 7.323], [7.907, 9.092, 0.396], [2.518, 2.113, 10.447], [4.916, 0.78, 8.161], [8.84, 3.659, 2.514], [9.727, 1.671, 10.436], [0.559, 5.775, 2.845], [1.499, 10.504, 8.097], [5.977, 1.004, 0.244], [2.702, 3.721, 3.178], [0.161, 3.289, 5.071], [10.509, 4.204, 8.529], [1.688, 5.501, 5.956], [4.215, 6.65, 2.321]]}}, "run_times": ["melt and quench on the learned potential PET-MAD-S 1.6, 6 runs (98 to 101 atoms): 1,616 to 3,474 s each on 16 vCPUs (AMD EPYC, Intel Xeon).", "r²SCAN+rVV10 relaxation in VASP, 6 runs (98 to 101 atoms): 653 to 10,644 s each on 16 vCPUs (AMD EPYC, Intel Xeon).", "r²SCAN response to a field in VASP, 4 runs (98 to 99 atoms): 1,248 to 2,710 s each on 16 vCPUs (AMD EPYC, Intel Xeon).", "r²SCAN+rVV10 force constants in VASP, 4 runs (98 to 99 atoms): 648 to 1,074 s each on 16 vCPUs (AMD EPYC, Intel Xeon).", "r²SCAN+rVV10 elastic constants in VASP, 6 runs (98 to 101 atoms): 1,417 to 3,220 s each on 16 vCPUs (AMD EPYC, Intel Xeon).", "HSE06 levels in VASP, 4 runs (98 to 99 atoms): 215 to 316 s each on 16 vCPUs (AMD EPYC).", "r²SCAN optical spectrum in VASP, 4 runs (98 to 99 atoms): 983 to 1,528 s each on 16 vCPUs (AMD EPYC, Intel Xeon)."]}